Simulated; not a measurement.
{"series": "Loss of H from GaHₙCl₃₋ₙ as a radical, in the gas", "what_changes": "the number of H ligands, n", "about": "These values are gathered from the members' own records, and the series may have further members that aren't given here. A pair of members is compared in the methods that have both. The methods disagree on it if two put it in opposite orders, each by more than any stated margin, and it's otherwise too close to tell if one is within that margin. Signs are counted likewise. A percentage is null where the mean size is within the margin. Agreement between methods doesn't show that they're right.", "quantities": [{"quantity": "the reaction's enthalpy at 298 K, in kJ/mol", "methods_and_checks": ["Single points, in Gaussian bases, on PBE0-D3(BJ) structures, with shared vibrational and spin–orbit terms. CCSD(T) is in a triple-zeta basis, with MP2's correction to quadruple zeta. A member may never have been made. The check that follows covers only the members that are marked as within it. On 36 measured main-group bond enthalpies (nearly all to H, halogens or alkyls, and none of them to Ga or In), ωB97M-V is off by a mean of 10 kJ/mol (3.1%), and passes the marks that were set beforehand."], "members": [{"member": "GaHCl2", "ωB97M-V": 324.3, "PBE0-D3(BJ)": 310.5, "r²SCAN-D4": 314.1, "ωB97M(2)": 327.1, "CCSD(T)": 330.9}, {"member": "GaH2Cl", "ωB97M-V": 327.3, "PBE0-D3(BJ)": 313.9, "r²SCAN-D4": 316.5, "ωB97M(2)": 330.1, "CCSD(T)": 333.5}, {"member": "GaH3", "ωB97M-V": 336.7, "PBE0-D3(BJ)": 323.8, "r²SCAN-D4": 327.6, "ωB97M(2)": 339.2, "CCSD(T)": 341.3}], "agreement": {"margin": 4.0, "all methods": {"on_each_member's_sign": {"agree": 3, "disagree": 0}, "on_each_pair's_order": {"agree": 2, "disagree": 0, "too_close_to_tell": 1}}, "PBE0-D3(BJ) against ωB97M-V": {"on_each_member's_sign": {"agree": 3, "disagree": 0}, "on_each_pair's_order": {"agree": 2, "disagree": 0, "too_close_to_tell": 1}, "mean_difference": -13.4, "mean_absolute_difference_as_percent_of_the_mean_size": 4.1, "mean_absolute_difference_in_changes_between_members_as_percent_of_their_mean_size": 7.3}, "r²SCAN-D4 against ωB97M-V": {"on_each_member's_sign": {"agree": 3, "disagree": 0}, "on_each_pair's_order": {"agree": 2, "disagree": 0, "too_close_to_tell": 1}, "mean_difference": -10.0, "mean_absolute_difference_as_percent_of_the_mean_size": 3.0, "mean_absolute_difference_in_changes_between_members_as_percent_of_their_mean_size": 13.7}, "ωB97M(2) against ωB97M-V": {"on_each_member's_sign": {"agree": 3, "disagree": 0}, "on_each_pair's_order": {"agree": 2, "disagree": 0, "too_close_to_tell": 1}, "mean_difference": 2.7, "mean_absolute_difference_as_percent_of_the_mean_size": 0.8, "mean_absolute_difference_in_changes_between_members_as_percent_of_their_mean_size": 2.4}, "CCSD(T) against ωB97M-V": {"on_each_member's_sign": {"agree": 3, "disagree": 0}, "on_each_pair's_order": {"agree": 2, "disagree": 0, "too_close_to_tell": 1}, "mean_difference": 5.8, "mean_absolute_difference_as_percent_of_the_mean_size": 1.8, "mean_absolute_difference_in_changes_between_members_as_percent_of_their_mean_size": 16.1}}}, {"quantity": "the length of the bond that breaks, in Å", "methods_and_checks": ["Relaxed in PBE0-D3(BJ), in the DFT code. On 33 measured gas-phase bond lengths, PBE0-D3(BJ) is off by a mean of 0.009 Å (0.5%), and passes the marks that were set beforehand."], "members": [{"member": "GaHCl2", "PBE0-D3(BJ)": 1.528}, {"member": "GaH2Cl", "PBE0-D3(BJ)": 1.54}, {"member": "GaH3", "PBE0-D3(BJ)": 1.554}]}]}